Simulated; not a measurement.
{"formula": "YMgCu", "space_group": "C2/m", "property": "orbital make-up of the electronic states", "method": {"name": "r²SCAN, with Löwdin's projections of the states", "program": "our DFT code", "known_error": "In our tests on 61 crystals, our DFT code and VASP agreed within 0.05 eV on a centre and 1 point on a share nine times in ten, but another choice of orbitals often changes a share by 10 to 60% of itself, and typically moves a centre by 0.1 eV, or by 0.3 for an early metal's d and 0.7 for a metal's p."}, "notes": ["Our DFT code projects the states on free atoms' orbitals, made orthogonal by Löwdin's method, and our own script averages over energy, so counts and shares are approximate.", "A shell's centre is the mean energy of the middle 80% of its filled states, over all its element's atoms, and its marks are the means around their 10% and 90% points. Its count includes its share of the bonds, so a formally empty shell has one too.", "Energies are from the Fermi level, and states are counted down to −12 eV, or −17 for Y 4d. A shell may have gaps between its marks, so its centre is a mean and needn't be a level. Weight in a distant band can pull a mark far out, and the centre too.", "Densities of states are of both spins, and are converged to about 5%, except beside narrow peaks and in dips. Those at the Fermi level are averaged over about 0.1 eV, so beside a steep edge they take in its tail.", "The rest of the states lies in shells that aren't named, such as most elements' outer s, or in no orbital, as between the atoms. Most metals' empty p shells aren't projected on, so their neighbours' counts and shares take in part of that weight.", "The d shell of Y is wide enough to take in part of the neighbours' states, so its weight in the filled states and at the Fermi level can be too high."], "caution": "The crystal's structure or ground state is in some doubt; see the notes after the results.", "structure": {"cell": {"a": 10.267, "b": 4.008, "c": 7.495, "beta": 122.32}, "sites": [["Y", "4i", 0.0757, 0, 0.3361], ["Mg", "4i", 0.3196, 0, 0.9225], ["Cu", "4i", 0.3671, 0, 0.3361]], "relaxed_in": "r²SCAN", "starting_structure": "a calculated one from the Alexandria database"}, "values": {"filled_shells": {"Y 4d": {"electrons_per_atom": 2.4, "centre_eV": -1.76, "lower_mark_eV": -4.1, "upper_mark_eV": -0.2}, "Cu 3d": {"electrons_per_atom": 9.7, "centre_eV": -3.39, "lower_mark_eV": -3.8, "upper_mark_eV": -2.9}}, "states_at_the_fermi_level_per_eV_per_atom": 0.71, "mean_states_per_eV_per_atom_in_ranges_from_the_fermi_level": {"−1.5 to 0 eV": 0.54, "−0.3 to 0 eV": 0.64, "0 to 0.3 eV": 0.71, "0 to 1.5 eV": 0.79}, "shares_at_the_fermi_level_percent": {"Y 4d": 59, "Cu 3d": 4, "the rest": 38}, "states_at_the_fermi_level_per_eV_per_atom_of_its_element": {"Y 4d": 1.24, "Cu 3d": 0.08}}, "ground_state": {"method": "r²SCAN", "program": "our DFT code", "energy_above_hull_meV_per_atom": 18, "magnetic_order": "none"}, "notes_on_the_results": {"notes": ["Within 1.5 eV of the Fermi level the density of states, per eV and atom and averaged over about 0.1 eV, is highest (1.21) at +0.80 eV. It stays above half of that from −0.23 to +1.23 eV. Within 1.5 eV of the Fermi level it is lowest (0.34) at −1.45 eV.", "The remaining notes are on the crystal's structure and ground state.", "Another structure of this formula, one from the Materials Project in space group P-62m, lies 17 meV per atom below the crystal."]}, "run_times": {"this_property": ["Our DFT code, r²SCAN single point with density of states (6 atoms, 10×10×10 k-mesh, 19×19×19 k-mesh for the density of states): 50 s on 16 vCPUs (Intel Xeon)."]}}